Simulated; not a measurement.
{"formula": "MnIr4", "space_group": "I4/m", "property": "altermagnetism and spin splitting", "method": {"name": "r²SCAN", "program": "dft", "known_error": "Its classing of a given order agreed with a second analysis for all 137 antiferromagnets in our tests, so it is as sure as the calculated order and structure."}, "notes": ["The values leave out spin–orbit coupling.", "The remaining notes are on the crystal's structure and ground state.", "A non-collinear magnetic order, of which none was calculated, may be lower.", "r²SCAN can give a metal moments that are too large, or that the real one lacks, and can choose the wrong order."], "values": {"is_altermagnet": false, "largest_spin_moment_within_a_sphere_μB": 3.54}, "structure": {"cell": {"a": 6.044, "c": 3.837}, "sites": [["Mn", "2a", 0, 0, 0], ["Ir", "8h", 0.1986, 0.3976, 0]], "relaxed_in": "r²SCAN", "starting_structure": "a calculated one, made by putting other elements into a structure from the Materials Project or the Crystallography Open Database and relaxing it with the learned potential PET-OMat"}, "ground_state": {"method": "r²SCAN", "program": "dft", "energy_above_hull_meV_per_atom": 17, "magnetic_order": "antiferromagnetic"}, "notes_on_the_results": {"notes": ["In the calculated order, spins are parallel out to 3.84 Å, and opposed in all of the Mn–Mn pairs at 4.68 Å and in none at 6.04 Å. The real crystal's pattern can be another.", "It isn't an altermagnet, since a translation takes one spin's atoms to the other's, which makes the two spins' bands the same at every k-point. None of the orders that were searched is one."]}}